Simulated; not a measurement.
{"formula": "SrLaGaO4", "space_group": "Cmcm", "property": "refractive index and optical absorption", "method": {"name": "r²SCAN by independent particles, moved to HSE06's gap, without excitons, local fields, phonons or spin–orbit coupling", "program": "dft", "known_error": "In our tests on 54 crystals with direct gaps over 1.2 eV, it missed the refractive index measured below the gap by 3% on average, while Abbe numbers were about a quarter too high, and absorption near the edge was often only half the measured."}, "notes": ["r²SCAN misplaces the f levels of La, so the transitions from or to them are unreliable.", "Coordinates of k are in the reciprocal axes of the conventional cell.", "The remaining notes are on the crystal's structure and ground state.", "The gap in r²SCAN is typically 20 to 30% too narrow, by our tests."], "caution": "The crystal's structure or ground state is in some doubt; see the notes after the results.", "structure": {"cell": {"a": 5.436, "b": 12.63, "c": 5.438}, "sites": [["Sr", "4c", 0, 0.1059, 0.25], ["La", "4c", 0, 0.3897, 0.25], ["Ga", "4c", 0, 0.7553, 0.25], ["O", "4c", 0, 0.5774, 0.25], ["O", "4c", 0, 0.9127, 0.25], ["O", "8d", 0.25, 0.25, 0]], "relaxed_in": "r²SCAN", "starting_structure": "a calculated one from the Alexandria database"}, "values": {"refractive_index_at_long_wavelengths": 1.98, "electronic_permittivity": 3.92, "refractive_index_at_589_nm": 2.01, "refractive_index_at_589_nm_by_polarisation": {"along a": 2.0, "along b": 2.05, "along c": 2.0}, "birefringence_at_long_wavelengths": 0.048, "birefringence_at_589_nm": 0.05, "abbe_number": 41, "onset_of_direct_absorption_at_1_per_μm_eV": 5.47, "onset_above_band_gap_eV": 0.64, "onset_of_direct_absorption_at_10_per_μm_eV": 6.15, "direct_absorption_at_589_nm_per_μm": 0, "efficiency_of_an_ideal_solar_cell_0.5_μm_thick_by_direct_absorption_percent": 0.0}, "measured": ["Measured on LaSrGaO4 (tetragonal, I4/mmm): electronic permittivity 4.54 (along a, infrared reflectance).", "Measured on LaSrGaO4 (tetragonal, I4/mmm): electronic permittivity 4.02 (along c, infrared reflectance).", "Measured on SrLaGaO4 (alloy, I4/mmm): refractive index 2.053 (along c, ellipsometry at 488 nm).", "Measured on SrLaGaO4 (alloy, I4/mmm): refractive index 2.0189 (in the basal plane, ellipsometry at 488 nm)."], "ground_state": {"method": "r²SCAN", "program": "dft", "energy_above_hull_meV_per_atom": 7, "magnetic_order": "none"}, "notes_on_the_results": {"notes": ["Every transition is moved up by 1.02 eV, which makes the least direct gap 4.87 eV, as in HSE06. The band gap in HSE06 is 4.83 eV, and without phonons nothing is absorbed between the two.", "The transition across r²SCAN's least direct gap, at the zone-boundary point k = (0, 1, 0), is weak: its Kane energy 2|p|²/m is 0.02 eV, as a mean over polarisations (0.00 along a, 0.07 along b and 0.00 along c). That is summed over the 2 transitions within about 0.03 eV of the lowest. The first transition at that point whose mean Kane energy is 1 eV or more lies 1.40 eV higher.", "Direct absorption that is under 1 per μm, but can still matter in a thick piece, begins at the least direct gap of 4.87 eV.", "Some polarisation reaches 1 per μm at 5.21 eV, and at 5.91 eV all of them do, a spread of 0.70 eV. By axis, it is first reached at 5.21 eV along a, 5.91 eV along b and 5.34 eV along c.", "Up to 12 eV, the mean ε₂, smoothed by 0.1 eV, has peaks of 3.9 at 6.6 eV and 5.7 at 9.1 eV.", "The onsets share the error of HSE06's gap. In our tests on crystals other than halides to which it gave 4 to 6 eV, HSE06 missed 14 measured band gaps by 0.4 eV on average, nearly always too narrow, and 28 edges of absorption by as much, either way.", "The remaining notes are on the crystal's structure and ground state.", "The crystal lies 7 meV per atom above another structure of this formula, one from the Materials Project in space group I4mm."]}, "run_times": {"this_property": ["HSE06 single point with band energies (14 atoms, 36 k-points, bands at 5 k-points): 19 s on 16 vCPUs (AMD EPYC).", "r²SCAN single point with independent-particle optics (14 atoms, 96 k-points, 48-point k-mesh for the optics, 134 bands, k·p interpolation between the k-points): 63 s on 4 vCPUs (AMD EPYC).", "r²SCAN single point with independent-particle optics (14 atoms, 96 k-points, 1 k-point for the optics, 59 empty bands): 17 s on 4 vCPUs (AMD EPYC).", "Together these used 10 vCPU-minutes."]}}